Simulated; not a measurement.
{"material": "amorphous Al₅₉Hf₄₁ oxide", "nominal_atomic_percent": {"Al": 21.81, "Hf": 15.16, "O": 63.03}, "how_its_cells_were_made": "The learned potential PET-MAD-S 1.6 cooled 6 melts of about 100 atoms (starting temperature 3600 to 4500 K) at 80 to 99 K/ps, with its pressure corrected to DFT's, to 45% of their starting temperature, and then to 300 K in a few ps. VASP, in r²SCAN+rVV10 without spin, then relaxed each glass's atoms and volume at 0 K. Springs kept the hot anions from pairing. So fast a quench leaves more disorder than a real glass has, and the composition may really crystallise or unmix.", "cell": "Number 5 of 6. One cell's values scatter about the glass's.", "atoms_in_the_cell": {"Al": 22, "Hf": 15, "O": 63}, "structure": {"method": "A learned potential's quench, last relaxed in r²SCAN+rVV10 by our DFT code.", "cubic_cell_side_angstrom": 10.387, "positions_angstrom": {"Al": [[7.53, 9.41, 8.44], [6.55, 3.87, 6.06], [0.73, 2.9, 7.9], [5.56, 6.35, 4.11], [8.17, 1.81, 6.92], [4.73, 9.36, 7.0], [5.77, 4.2, 2.07], [3.13, 5.09, 3.79], [8.31, 4.42, 3.61], [7.19, 1.6, 3.65], [2.33, 2.13, 3.91], [5.01, 8.97, 0.07], [2.42, 8.38, 8.24], [4.57, 1.33, 1.8], [5.1, 1.25, 5.48], [2.53, 7.38, 5.22], [9.89, 0.54, 3.92], [4.9, 5.57, 9.94], [2.04, 0.1, 5.54], [3.29, 3.32, 6.28], [2.1, 5.07, 8.57], [4.53, 6.09, 6.91]], "Hf": [[2.45, 3.21, 0.71], [10.34, 8.17, 4.26], [0.83, 10.03, 0.73], [5.66, 9.23, 3.46], [7.97, 9.95, 1.22], [3.2, 0.84, 8.67], [7.44, 7.24, 6.49], [8.95, 2.67, 1.28], [7.95, 6.61, 1.62], [10.17, 7.44, 9.45], [2.92, 7.18, 1.61], [0.48, 5.32, 2.25], [7.43, 4.89, 9.02], [6.38, 2.03, 9.4], [9.92, 5.33, 5.95]], "O": [[3.43, 4.78, 7.35], [3.8, 6.15, 5.14], [8.99, 1.91, 3.3], [7.49, 10.27, 3.19], [1.6, 6.79, 8.49], [7.09, 3.24, 2.81], [7.19, 3.2, 7.58], [9.42, 8.72, 0.41], [4.44, 7.27, 0.25], [2.49, 4.71, 2.14], [10.34, 9.75, 2.67], [4.88, 0.81, 7.38], [9.56, 9.72, 5.15], [9.84, 2.08, 7.14], [0.98, 1.21, 4.57], [3.93, 9.24, 8.99], [8.92, 7.03, 5.26], [6.29, 5.38, 0.77], [5.69, 6.2, 8.41], [2.39, 2.31, 7.48], [4.9, 9.94, 1.58], [8.63, 6.2, 10.08], [2.8, 1.69, 2.29], [1.02, 6.57, 0.71], [10.13, 4.7, 4.07], [8.46, 5.64, 7.43], [4.59, 1.29, 10.05], [0.55, 3.27, 1.54], [9.64, 7.03, 2.68], [5.62, 3.86, 9.34], [4.87, 9.81, 5.28], [4.63, 3.08, 1.38], [6.35, 8.77, 7.33], [6.7, 9.35, 9.99], [1.25, 3.68, 9.42], [6.06, 5.62, 5.98], [2.34, 9.93, 7.19], [3.25, 4.97, 10.04], [5.38, 1.22, 3.5], [2.49, 3.72, 4.7], [7.66, 0.75, 8.25], [4.82, 4.9, 3.34], [1.97, 8.97, 4.69], [4.5, 7.55, 3.03], [6.38, 7.8, 4.79], [7.07, 1.55, 5.47], [3.28, 1.37, 5.21], [9.58, 0.88, 0.65], [5.0, 3.08, 5.83], [0.92, 6.88, 5.75], [1.12, 9.06, 9.34], [0.85, 4.52, 7.19], [7.07, 1.39, 0.88], [8.17, 3.28, 9.92], [1.96, 6.59, 3.46], [1.91, 1.2, 10.2], [7.13, 5.77, 3.3], [6.95, 8.25, 1.92], [2.37, 8.97, 1.47], [8.11, 4.08, 5.3], [3.66, 7.77, 6.92], [8.92, 4.68, 1.86], [8.76, 8.22, 8.05]]}}, "density": {"method": "The volume that VASP's r²SCAN+rVV10 gave after the learned potential's quench.", "known_error": "It was 4% from the measured density (root mean square) in 45 oxide glasses and dense films.", "g_per_cm3": 6.34}, "thermal_conductivity": {"method": "Calculated by the harmonic theory of Allen and Feldman, in r²SCAN+rVV10 without spin, by our plane-wave PAW DFT code. That relaxed the cell's atoms again at its volume, to 0.003 eV/Å, and found its force constants by perturbation theory, at 500 eV and Γ. They were interpolated to 4×4×4 wavevectors, with the long-ranged forces of the Born charges. A mode's diffusivity sums its couplings to the others by the heat flux, and we gave that sum's delta function a Gaussian's standard deviation of 1.4 meV, which is four spacings of the lower half of the modes. The modes have Bose–Einstein statistics, and the structure is frozen at every temperature. Anharmonicity, the long free paths of sound waves, any electrons' heat and a film's interfaces are left out.", "known_error": "It usually reads low, and it failed its check on films. For about 55 bulk oxide glasses at room temperature, it gave a median 0.8 of the measured value, and 0.65 to 1.1 for eight in ten. About a quarter of those were measured as diffusivities, which we multiplied by our own heat capacities. For 19 oxide and nitride films the median was 0.8 too, but that range was 0.5 to 1.6, and it predicted the changes between one laboratory's films no better than assuming none. In–Zn and In–Ga–Zn oxides read 0.45 to 0.75, and no oxide of Hf or Zr could be checked. Other temperatures are nearly unchecked, and the cold values can be much lower still, as Si₃N₄'s was at 100 K.", "at_300_k_w_per_m_k": 1.04, "along_x_y_and_z_at_300_k_w_per_m_k": [1.06, 1.09, 0.97], "by_temperature_w_per_m_k": {"100 K": 0.41, "150 K": 0.628, "200 K": 0.805, "250 K": 0.94, "300 K": 1.04, "400 K": 1.17, "500 K": 1.24, "600 K": 1.29}}, "dielectric_response": {"method": "Perturbation theory in r²SCAN+rVV10 by our DFT code, on a shifted 2×2×2 mesh, with the ions' part from the harmonic modes at Γ. One soft mode can dominate that part in a cell.", "known_error": "These weren't themselves checked against measurements. In 356 oxide cells both constants were a median 2% above those of a method in VASP, whose static constant erred by about 25% against measured oxides. That one was 1.6 to 1.8 times too high for five of nine films with much La or Zr, and only 0.4 to 0.6 of the four highest measured constants, those of Nb₂O₅, SrTa₂O₆, LaLuO₃ and a bismuth borate.", "electronic_dielectric_constant": 3.59, "static_dielectric_constant": 14.2, "mean_born_charges_e": {"Al": 2.93, "Hf": 4.78, "O": -2.16}}, "run_times": ["r²SCAN+rVV10 relaxation, perturbation theory with a field and Allen–Feldman sums in our DFT code (100 atoms): 509 s on 16 vCPUs (AMD EPYC)."]}